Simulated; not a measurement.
{"formula": "Rb2CrBr4Cl2", "space_group": "Cmme", "property": "effective masses", "method": {"name": "r²SCAN+U+rVV10 without spin–orbit coupling or phonons, as the bare bands' conductivity masses, averaged over each edge's carriers at 300 K", "program": "The DFT code and BoltzTraP2 26.3.1", "known_error": "Our tests don't cover masses that fail their checks, or that are from a gap under 0.1 eV."}, "notes": ["Values are capped at 50 mₑ. A heavier mass is only rough, and the interpolation's noise can make it far too light.", "These masses can depend strongly on the U, and with the same U two codes differed by a quarter in one of our tests. Real carriers in such a crystal may hop as small polarons, which are left out.", "The remaining notes are on the crystal's structure and ground state.", "In our tests on five chlorides and bromides, the gap in r²SCAN with a U was up to 1.5 eV too narrow.", "r²SCAN+U+rVV10 can choose the wrong magnetic order, or give one to a crystal that really has none."], "caution": "Some of these results are doubtful; see the notes after them.", "structure": {"cell": {"a": 9.763, "b": 10.902, "c": 9.697}, "sites": [["Rb", "4a", 0.25, 0, 0], ["Rb", "4b", 0.25, 0, 0.5], ["Cr", "4g", 0, 0.25, 0.2359], ["Br", "4g", 0, 0.25, 0.4956], ["Br", "4g", 0, 0.25, 0.9813], ["Br", "8n", 0.2458, 0.25, 0.7503], ["Cl", "8m", 0, 0.0341, 0.2399]], "relaxed_in": "r²SCAN+U+rVV10 (U = 1 eV on Cr)", "starting_structure": "a calculated one from the Alexandria database"}, "values": {"electron_mass_mₑ": null, "hole_mass_mₑ": null}, "ground_state": {"method": "r²SCAN+U+rVV10", "program": "dft", "energy_above_hull_meV_per_atom": 66, "magnetic_order": "antiferromagnetic"}, "notes_on_the_results": {"notes": ["Carrier masses, by BoltzTraP2 on the DFT code's bands in r²SCAN+U+rVV10 without spin–orbit coupling, whose gap is 0.06 eV. They are averaged over the carriers in all of a band edge's valleys at 300 K, with one relaxation time. The figures in these notes are only a guide, and aren't given as values.", "Electrons: 0.47 mₑ along a, 14.6 along c and over 380 along b, with a harmonic mean of 1.36. Their density-of-states mass, with all bands and valleys, is 6.92 mₑ. At the edge's own wavevector, the next band of its spin lies 0.06 eV higher. Among the states within 0.1 eV of the edge, that vertical distance falls to zero.", "Holes: 0.38 mₑ along c, 0.81 along a and over 260 along b, with a harmonic mean of 0.78. Their density-of-states mass, with all bands and valleys, is 2.75 mₑ. At the edge's own wavevector, the next band of its spin lies 0.26 eV lower. Among the states within 0.1 eV of the edge, that vertical distance falls to about 0.04 eV.", "The magnetic cell is twice as large as the crystal's primitive cell. That folds the bands, so the next band can be the same one, brought from another wavevector.", "With a gap under 0.1 eV the masses are unsure, since a slight error in the levels could close it, or change a light mass greatly.", "The remaining notes are on the crystal's structure and ground state.", "The crystal's relaxation began in space group I4/mmm with 9 atoms in the primitive cell, and didn't keep that symmetry.", "The pattern of the opposed spins is in doubt, since the order that was lowest in rougher runs seems to lack a change of structure by which the ground state gained.", "Against the structure on which the magnetic orders were first compared, the lowest one's relaxation shifts atoms by up to 0.14 Å."]}, "run_times": {"this_property": ["r²SCAN+U+rVV10 single point with band energies, 9 runs (36 atoms, 128 k-points, spin-polarised): from 67 s (bands at 2 k-points) to 10 min (bands at 270 k-points) on 16 vCPUs (Intel Xeon), summing to 48 min.", "BoltzTraP2, band interpolation and Boltzmann transport (36 atoms, 26 bands, 626 irreducible k-points): 13 s on 4 vCPUs (AMD EPYC).", "Together these used 13 vCPU-hours."]}}